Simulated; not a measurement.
{"formula": "Cu2ZnIn2S5", "space_group": "Cm", "property": "point defect", "of": {"defect": "Cu vacancy", "site": ["Cu", "2a", 0.1998, 0, 0.2017]}, "method": {"name": "r²SCAN supercell at one k-point, searched from several starting structures in PBEsol, corrected for its size, and set against HSE06's band edges", "program": "VASP 6.6.1, with our DFT code for the band edges and the permittivity, and pydefect 0.10.1 for the correction"}, "notes": ["The remaining notes are on the crystal's structure and ground state.", "r²SCAN puts Cu's and Ag's filled d levels too high, so such a compound's gap is typically 0.6 to 1.1 eV too narrow, and can close."], "structure": {"cell": {"a": 20.263, "b": 3.91, "c": 5.477, "beta": 105.68}, "sites": [["Cu", "2a", 0, 0, 0], ["Cu", "2a", 0.1998, 0, 0.2017], ["Zn", "2a", 0.4062, 0, 0.4154], ["In", "2a", 0.5965, 0, 0.6031], ["In", "2a", 0.8025, 0, 0.8183], ["S", "2a", 0.1005, 0, 0.3269], ["S", "2a", 0.3004, 0, 0.5311], ["S", "2a", 0.4963, 0, 0.7749], ["S", "2a", 0.7001, 0, 0.98], ["S", "2a", 0.9073, 0, 0.1755]], "relaxed_in": "r²SCAN", "starting_structure": "a calculated one from the Materials Project"}, "values": {"host_band_gap_eV": 1.16, "stable_charges": [0, -1], "transition_levels": [{"charges": "0/-1", "above_valence_band_eV": 0.09, "below_conduction_band_eV": 1.07, "kind": "shallow acceptor"}], "formation_energy_with_fermi_level_at_valence_band_top_eV": {"0": 0.54, "-1": 0.63}, "formation_energy_with_fermi_level_in_mid_gap_eV": 0.05, "growth_for_these_energies": {"favours_the_defect": "most", "chemical_potentials_from_elements_at_0_K_eV": {"Cu": -0.59}, "in_equilibrium_with": ["the phases into which the crystal would decompose, in its place", "solid CuInS₂ from the Materials Project", "solid Cu₂InS₃ from Alexandria", "solid CuIn₅S₈ from the Materials Project"]}, "opposite_growth": {"chemical_potentials_from_elements_at_0_K_eV": {"Cu": 0.0}, "in_equilibrium_with": ["the phases into which the crystal would decompose, in its place", "elemental Cu"], "adds_to_formation_energy_eV": 0.59}}, "ground_state": {"method": "r²SCAN", "program": "our DFT code", "energy_above_hull_meV_per_atom": 12, "magnetic_order": "none"}, "notes_on_the_results": {"notes": ["Charges from +1 to −1 were calculated, in a supercell of 50 atoms whose images lie 9.5 Å apart. There, at one mean-value k-point, away from Γ, VASP relaxed seven defect structures with PBEsol, and then, with r²SCAN, the best at each charge that the defect held. A relaxation stops, often at its first step in the second functional, once it is predicted to gain under 4 meV more in the first or 8 meV in the second, and that gain is counted. One that runs out of steps may have up to 50 meV left. The size correction (after Kumagai and Oba) uses a static permittivity of 10.5 to 10.9 by axis, from our DFT code's perturbation theory with r²SCAN. That functional gives this crystal a direct gap of only 0.32 eV, so the permittivity is a rough one, from a coarse k-mesh that avoids the points of high symmetry. Of two sites it is on the one that is lowest at a charge of −1, by 0.28 eV in PBEsol. Its other charges were started only there, and on another site its levels may differ.", "Aligned by the mean electrostatic potential, HSE06's valence-band top lies 0.69 eV below r²SCAN's, and its conduction-band bottom 0.13 eV above r²SCAN's, whose gap is 0.33 eV with the supercell's settings. Unless it is said below, a deep level stays put while those edges move, so its depth changes by that edge's shift.", "The level (0/−1) is shallow: no deeper state of its hole was found by a search that began in PBEsol, and a hydrogen-like model with a calculated band mass of 0.74 free-electron masses binds it by roughly 0.088 eV.", "At a charge of −1, its 4 nearest S (at first 2.29 to 2.33 Å away) move about 0.05 Å inwards.", "These energies put the crystal 12 meV per atom above its competing phases of other formulas, which is within the functional's error, so it is taken as level with them, which narrows the chemical potentials' range or fixes them.", "With the Fermi level less than 0.53 eV below the conduction-band bottom its energy is below zero, so it would form until it had pushed the Fermi level back."], "on_the_method": {"known_error": "This sort of defect wasn't checked systematically, but donors' levels deeper than 0.1 eV were 0.4 eV from measured ones on average, and anion vacancies' 0.6 eV; formation energies were 0.5 eV off for Schottky and Frenkel pairs, nearly all in halides, and a like calculation of neutral oxygen vacancies was 0.8 eV off."}}, "run_times": {"this_property": ["Our DFT code, r²SCAN single point (10 atoms, 48 k-points): 11 s on 4 vCPUs (Intel Xeon 6975P-C).", "Our DFT code, HSE06 single point (10 atoms, 100 k-points): 2.9 min on 16 vCPUs (AMD EPYC).", "Our DFT code, r²SCAN single point with band energies (10 atoms, 100 k-points, bands at 4 k-points): 15 s on 4 vCPUs (AMD EPYC).", "Our DFT code, r²SCAN DFPT permittivity and Born charges with their ground state (10 atoms, 48 k-points): 2.2 min on 16 vCPUs (AMD EPYC).", "Our DFT code, r²SCAN DFPT Γ-point phonons with their ground state (10 atoms, 48 k-points): 14 min on 16 vCPUs (AMD EPYC).", "pydefect, finite-size charge corrections, 7 runs: 2 to 3 s each on 4 vCPUs, summing to 18 s.", "Its runs, timed or not, include those on the perfect crystal, and any on an element, but not those behind its hull of competing phases."]}}